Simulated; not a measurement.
{"formula": "CdBeS2", "space_group": "I-42d", "property": "point defect", "of": {"defect": "In on Cd's site"}, "method": {"name": "HSE06 supercell at one k-point, with the atoms held where r²SCAN left them after a search in PBEsol, and corrected for its size", "program": "VASP 6.6.1, with our DFT code for the band gap and the permittivities, and pydefect 0.10.1 for the correction"}, "notes": ["Charges from +1 to −1 were calculated, in a supercell of 48 atoms whose images lie 10.0 Å apart. There, at one mean-value k-point, away from Γ, VASP relaxed eleven defect structures with PBEsol, and then, with r²SCAN, the best at each charge that the defect held. A relaxation stops, often at its first step in the second functional, once it is predicted to gain under 4 meV more in the first or 8 meV in the second, and that gain is counted. One that runs out of steps may have up to 50 meV left. The size correction (after Kumagai and Oba) uses a static permittivity of 8.9 to 9.0 by axis.", "Only the nearest neighbours are listed, so longer bonds may be left out.", "The remaining notes are on the crystal's structure and ground state.", "The gap in r²SCAN is typically 20 to 30% too narrow, by our tests."], "caution": "Some of these results are doubtful; see the notes after them.", "structure": {"cell": {"a": 5.47, "c": 10.183}, "sites": [["Cd", "4a", 0, 0, 0], ["Be", "4b", 0, 0, 0.5], ["S", "8d", 0.3137, 0.25, 0.125]], "relaxed_in": "r²SCAN", "starting_structure": "a calculated one from the Alexandria database"}, "values": {"host_band_gap_eV": 3.52, "stable_charges": null, "transition_levels": [{"charges": "+1/0", "above_valence_band_eV": null, "below_conduction_band_eV": null}, {"charges": "0/-1", "above_valence_band_eV": null, "below_conduction_band_eV": null}]}, "ground_state": {"method": "r²SCAN", "program": "our DFT code", "energy_above_hull_meV_per_atom": 36, "magnetic_order": "none"}, "notes_on_the_results": {"notes": ["VASP then ran HSE06 on four of the defect's structures and on the perfect cell, with the atoms held. Those are the states that were stable in r²SCAN or might become so, and the hybrid hasn't tested any other charge. The valence-band top is the perfect cell's highest level, moved by r²SCAN's step from its k-point to the true top, and the gap of 3.5 eV is HSE06's by our DFT code.", "As the Fermi level rises through the gap, the defect's charge seems to go from +1 to 0, then −1. (+1/0) isn't settled: at a charge of 0, the study in r²SCAN, with self-interaction taken out, traps its electron, and the hybrid binds it less than that study does, and by under 0.6 eV if at all, on a structure from that study. Whatever that state's energy, the charges +1 and −1 cross 3.01 eV above the valence-band top and 0.51 eV below the conduction-band bottom, so the donor level is at least that deep. (0/−1) isn't settled: at a charge of 0, the study in r²SCAN, with self-interaction taken out, traps its electron, and the hybrid binds it less than that study does, and by under 0.6 eV if at all, on a structure from that study. The charge of −1 may not be stable at all, since the state at a charge of 0 may lie lower.", "Counting from the valence-band top, the study from r²SCAN's energies, in the same gap, has (+1/0) at 2.54 eV; (0/−1) unsettled at 3.49 eV. That study's energy at a charge of 0 isn't plain r²SCAN's, whose self-interaction tends to spread a carrier. The trapped electron's energy is taken from its orbital, as calculated in the same structure without that carrier. Not all of that study's levels are settled.", "At a charge of +1, it has 4 S at 2.49 Å, where Cd had 4 S at 2.54 Å. At a charge of −1, it has 4 S at 2.80 to 2.85 Å and 1 Cd at 3.25 Å, where Cd had 4 S at 2.54 Å, and lies 0.4 Å off the site.", "With self-interaction taken out, the study in r²SCAN traps an electron 0.99 eV from the conduction-band bottom, at a charge of 0. Methods can differ by half an eV or more on such a carrier, even on one structure.", "These further numbers aren't settled. A state at a charge of 0 isn't counted, since a carrier is bound less than in r²SCAN with its self-interaction taken out. If it is counted, then by HSE06's own states, at +1, 0 and −1, (+1/0) lies 0.58 eV below the conduction-band bottom, and (0/−1) lies 0.44 eV below the conduction-band bottom.", "HSE06 often makes so wide a gap too narrow, by a few tenths of an eV or, in the widest, by over 2 eV, so levels may lie further from one edge or both than is given, and one just inside the true gap may be missed."], "on_the_method": {"known_error": "Twenty donors' levels were 0.13 eV from measured ones on average, but the eight deeper than 0.1 eV were 0.3 off and the worst 1.2."}}, "run_times": {"this_property": ["Our DFT code, r²SCAN single point (8 atoms, 75 k-points): 7 s on 4 vCPUs (Intel Xeon).", "Our DFT code, HSE06 single point (8 atoms, 75 k-points): 28 s on 16 vCPUs (Intel Xeon).", "Our DFT code, r²SCAN single point with band energies (8 atoms, 147 k-points, bands at 4 k-points): 8 s on 4 vCPUs (Intel Xeon).", "Our DFT code, r²SCAN DFPT Γ-point phonons, permittivity and Born charges with their ground state (8 atoms, 5×5×5 k-mesh, further k-points of its own for the field's response): 19 s on 16 vCPUs (AMD EPYC).", "pydefect, finite-size charge corrections, 17 runs: 2 to 4 s each on 4 vCPUs (Intel Xeon), summing to 49 s.", "Its runs, timed or not, include those on the perfect crystal, and the semilocal search for the defect's structures."]}}